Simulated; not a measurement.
{"property": "how strain changes a point defect's energies", "host": "C11b MoSi2", "formula": "MoSi2", "defect": "Sb on a site of Si", "symbol": "Sb_Si", "method": "Plane-wave PAW DFT, in a supercell of 108 sites with 6×6×4 k-points, Methfessel–Paxton smearing of 0.2 eV and the defect's own symmetry, at 0 K and without vibrations, dispersion or spin–orbit coupling. It started on that site and was rattled and relaxed, and no other site was searched. PBEsol relaxed the atoms to 0.005 eV/Å without strain, and to 0.01 at each strain of the series. r²SCAN and RPBE each moved the atoms again, without strain. Each method has its own lattice and elastic constants, and its cutoff's middle is 390 eV in PBEsol, 450 eV in r²SCAN and 390 eV in RPBE. Each relaxed cell was searched for lower electronic states of that symmetry. A strained one starts from the unstrained structure and magnetic order, so another form may come lower under strain. Dipoles come from the stress less the perfect supercell's, averaged over the defect's own symmetry.", "known_error": "On about 4×4×4 k-points the main method (PBEsol, or RPBE in Fe, Co and Ni) missed 63 measured volumes of solutes and vacancies in elemental metals by just over 25% of their mean size on average, with every clear sign right, which narrowly fails a mark that was set beforehand. It was worst in iron and for both vacancies that were checked, whose contractions came out about twice the measured ones. No compound was checked. The series' departures from straight lines depend on the k-mesh, and are unsure.", "definitions": "Strain and stress are positive in tension. The conventional cell's a lies along x and its b in the plane of x and y, and tensors are listed as xx, yy, zz, yz, xz and xy. The elastic dipole is minus the formation energy's slope in the strain, with the atoms' chemical potentials fixed. The relaxation volume is that energy's slope in the pressure, where 1 Å³ is 6.24 meV/GPa. It's the crystal's change of volume at a fixed number of sites. An atom's listed neighbours are only its nearest, and may leave out bonds that are over about a tenth longer. Under biaxial strain the crystal is a film on the named plane with a free face, and under uniaxial stress a bar along the named direction with free sides, both by linear elasticity.", "notes": ["In this host the slopes under biaxial strain or uniaxial stress may depend on the k-mesh. In three of eight repeats on a finer k-mesh in non-cubic metals, a single defect's slope under biaxial strain or uniaxial stress moved by 12 to 17%, while its volume held."], "host_crystal": {"space_group": "I4/mmm", "a_b_c_Å": {"PBEsol": [3.19, 3.19, 7.82], "r²SCAN": [3.202, 3.202, 7.818], "RPBE": [3.231, 3.231, 7.904]}, "volume_per_atom_Å3": {"PBEsol": 13.27, "r²SCAN": 13.36, "RPBE": 13.75}, "bulk_modulus_GPa": {"PBEsol": 219, "r²SCAN": 218, "RPBE": 198}, "elastic_constants_in_PBEsol_GPa": {"C11": 416, "C12": 121, "C13": 95, "C33": 523, "C44": 206, "C66": 201}}, "structure_in_PBEsol": {"point_group_within_0.04_Å": "4mm", "in_words": "One Sb has 5 Mo at 2.65 to 2.67 Å and 5 Si at 2.70 to 2.71 Å, and lies on a site of Si, which in the perfect crystal has 10 neighbours at a mean 2.61 Å.", "nearest_atoms_Å": ["Sb 0.00 0.00 0.00", "Mo 0.00 0.00 -2.65", "Mo -1.62 1.62 1.35", "Mo 1.62 -1.62 1.35", "Mo 1.62 1.62 1.35", "Mo -1.62 -1.62 1.35", "Si 0.00 0.00 2.70", "Si 1.66 -1.66 -1.34", "Si -1.66 1.66 -1.34", "Si -1.66 -1.66 -1.34", "Si 1.66 1.66 -1.34"]}, "Bader_charges_and_volumes_in_PBEsol": "Sb -0.03 e and 16.4 Å³; the perfect host's Mo +0.04 e and 14.7 Å³; the perfect host's Si -0.02 e and 12.6 Å³", "elastic_dipole_eV": {"PBEsol": [13.1, 13.1, 11.4, 0.0, 0.0, 0.0], "r²SCAN": [13.4, 13.4, 12.3, 0.0, 0.0, 0.0], "RPBE": [12.8, 12.8, 11.3, 0.0, 0.0, 0.0]}, "relaxation_volume_Å3": {"PBEsol": 9.2, "r²SCAN": 9.7, "RPBE": 10.0}, "slopes_of_the_formation_energy": {"meV_per_%_of_biaxial_strain": {"(0 0 1)": {"PBEsol": -220, "r²SCAN": -226, "RPBE": -217}}, "meV_per_%_of_strain_under_uniaxial_stress": {"[1 0 0]": {"PBEsol": -81, "r²SCAN": -86, "RPBE": -82}}}, "agreement_of_the_methods": "Each of the defect's volumes and slopes has 3 methods. Of the 3 that aren't close to zero, they agree on every sign, and their range is a median 5% of the largest size.", "series_in_PBEsol": {"hydrostatic_pressure": {"volume_change_%": [-1.5, 0.0, 1.5], "pressure_GPa": [3.39, 0.0, -3.16], "defect": {"change_in_formation_energy_meV": [193, 0, -186], "mean_distance_from_Sb_to_its_5_nearest_Mo_Å": [2.649, 2.662, 2.675]}}, "biaxial_strain_on_(0 0 1)": {"strain_%": [-2.0, -1.0, 0.0, 1.0, 2.0], "stress_GPa": [-10.84, -5.22, 0.0, 4.82, 9.27], "volume_change_per_unit_strain": 1.64, "defect": {"change_in_formation_energy_meV": [463, 226, 0, -214, -418], "mean_distance_from_Sb_to_its_5_nearest_Mo_Å": [2.64, 2.651, 2.662, 2.673, 2.685]}}, "uniaxial_stress_along_[1 0 0]": {"strain_%": [-1.0, 0.0, 1.0], "stress_GPa": [-3.78, 0.0, 3.65], "volume_change_per_unit_strain": 0.61, "defect": {"change_in_formation_energy_meV": [79, 0, -84], "mean_distance_from_Sb_to_its_5_nearest_Mo_Å": [2.658, 2.662, 2.666]}}}, "run_times": ["PBEsol relaxation, in the DFT code (108 atoms): 24 s on 32 vCPUs (AMD EPYC).", "PBEsol relaxation and search for lower states of the perfect supercell, in the DFT code (108 atoms): 67 s on 32 vCPUs (AMD EPYC).", "PBEsol relaxation and search for lower states, in the DFT code (108 atoms): 303 s on 32 vCPUs (AMD EPYC).", "PBEsol relaxations and searches for lower states under strain of the perfect supercell, in the DFT code, 3 runs (108 atoms): 133 to 243 s each on 32 vCPUs (AMD EPYC).", "PBEsol relaxations and searches for lower states under strain, in the DFT code, 3 runs (108 atoms): 467 to 946 s each on 32 vCPUs (AMD EPYC).", "r²SCAN relaxation and search for lower states of the perfect supercell, in the DFT code (108 atoms): 162 s on 32 vCPUs (AMD EPYC).", "r²SCAN relaxation and search for lower states, in the DFT code (108 atoms): 510 s on 32 vCPUs (AMD EPYC).", "RPBE relaxation and search for lower states of the perfect supercell, in the DFT code (108 atoms): 75 s on 32 vCPUs (AMD EPYC).", "RPBE relaxation and search for lower states, in the DFT code (108 atoms): 279 s on 32 vCPUs (AMD EPYC)."]}